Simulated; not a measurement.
{"formula": "PbMoO4", "space_group": "I4_1/a", "property": "the elastic constants, and the bulk, shear and Young's moduli", "method": {"name": "small strains, starting from the crystal as relaxed in PBE+D3", "program": "our DFT code", "run_in": "PBE+D3", "as_run": ["Our DFT code strained the relaxed crystal, in PBE+D3."], "in_general": "The cell is strained slightly along each independent direction, its atoms are relaxed, and the elastic constants are read from the stresses, in the ground state's own method and magnetic order. The moduli are Hill's means for a dense polycrystal at 0 K. They say how a perfect crystal gives at first, and nothing of when it yields or breaks. Our DFT code, VASP or ABINIT gives the forces and stresses, and our own scripts fit the constants to them. Outside our DFT code they also relax the atoms, and they correct VASP's stress for its cutoff."}, "notes": ["Our DFT code strained the relaxed crystal, in PBE+D3."], "caution": "Some of these results are doubtful; see the notes after them.", "values": {"bulk_modulus_in_GPa": 65, "shear_modulus_in_GPa": 25, "Young's_modulus_in_GPa": 66}, "structure": {"origin_choice": 2, "cell": {"a": 5.463, "c": 12.155}, "sites": [["Pb", "4a", 0, 0.25, 0.125], ["Mo", "4b", 0, 0.25, 0.625], ["O", "16f", 0.138, 0.0153, 0.706]], "relaxed_in": "PBE+D3", "starting_structure": "a measured one from the Crystallography Open Database"}, "notes_on_the_results": {"notes": ["Elastic constants in GPa (atoms relaxed under strains of about 1%, x along a and y in the plane of a and b): C₁₁ = 101, C₁₂ = 60.1, C₁₃ = 45.7, C₃₃ = 86.0, C₄₄ = 26.1, C₆₆ = 36.1, C₁₆ = −13.1.", "A polycrystal, by Hill's mean: bulk modulus 65.0 GPa, shear modulus 24.9 GPa, Young's modulus 66.3 GPa, Poisson's ratio 0.33."], "on_the_method": {"caveats": ["D3's coefficients change steeply with this crystal's size, which may have given it a false cell, energy, modulus or magnetic order."]}}, "run_times": {"this_calculation": ["Our DFT code, PBE+D3 relaxation in a fixed cell for the elastic constants, 4 runs (12 atoms, 128 k-points): from 12 s (6 steps) to 49 s (7 steps) on 16 vCPUs (Intel Xeon), summing to 2.3 min.", "Our DFT code, PBE+D3 relaxation in a fixed cell for the elastic constants (12 atoms, 128 k-points, 1 step): 6 s on 4 vCPUs (Intel Xeon).", "Together these used 37 vCPU-minutes."]}}